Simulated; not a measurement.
{"formula": "Cs2Bi2ZnS5", "space_group": "Pnma", "property": "effective masses", "method": {"name": "r²SCAN+rVV10 without spin–orbit coupling or phonons, as the bare bands' conductivity masses, averaged over each edge's carriers at 300 K", "program": "The DFT code and BoltzTraP2 26.3.1", "known_error": "Without spin–orbit coupling, masses in compounds of Tl, Pb, Bi, Po or At can be far off, and in our tests on two lead chalcogenides were about four times the measured ones or more."}, "notes": ["A carrier's mass is the harmonic mean over directions.", "The distance to the next band is the least at one k-point, among the states within 0.1 eV of the edge.", "Spin–orbit coupling on its heavy atoms can change the masses markedly.", "Coordinates of k are in the reciprocal axes of the conventional cell.", "The remaining notes are on the crystal's structure and ground state.", "Without spin–orbit coupling, the gap in r²SCAN+rVV10 of a compound of Pb, Bi or Po can be far wider than the real one, as it is in PbTe and Bi₂Te₃.", "With spin–orbit coupling a gap in r²SCAN+rVV10 is usually too narrow, so it needn't be nearer the real one than the gap without."], "caution": "Some of these results are doubtful; see the notes after them.", "values": {"electron_mass_mₑ": 0.52, "electron_masses_by_direction_mₑ": {"along c": 0.23, "along b": 0.78, "along a": 48}, "electron_density_of_states_mass_mₑ": 1.5, "effective_density_of_conduction_states_at_300_K_per_cm3": 4.4e+19, "conduction_bottom_at": "zone-boundary point k = (0.5, 0, 0)", "distance_to_the_next_conduction_band_eV": 0.0, "hole_mass_mₑ": 2.1, "hole_masses_by_direction_mₑ": {"along c": 1.4, "along b": 1.5, "along a": 35}, "hole_density_of_states_mass_mₑ": 4.7, "effective_density_of_valence_states_at_300_K_per_cm3": 2.6e+20, "valence_top_at": "near k = (0, 0.2, 0)", "distance_to_the_next_valence_band_eV": 0.0}, "structure": {"cell": {"a": 15.819, "b": 4.09, "c": 18.151}, "sites": [["Cs", "4c", 0.0059, 0.25, 0.122], ["Cs", "4c", 0.4601, 0.25, 0.8807], ["Bi", "4c", 0.2512, 0.25, 0.5171], ["Bi", "4c", 0.2921, 0.25, 0.1987], ["Zn", "4c", 0.2045, 0.25, 0.8562], ["S", "4c", 0.107, 0.25, 0.7576], ["S", "4c", 0.1401, 0.25, 0.9719], ["S", "4c", 0.2155, 0.25, 0.3451], ["S", "4c", 0.3194, 0.25, 0.6496], ["S", "4c", 0.3672, 0.25, 0.0619]], "relaxed_in": "r²SCAN+rVV10", "starting_structure": "a calculated one from the Materials Project"}, "ground_state": {"method": "r²SCAN+rVV10", "program": "dft", "energy_above_hull_meV_per_atom": 0, "magnetic_order": "none"}, "notes_on_the_results": {"notes": ["Two bands meet at the conduction bottom, to within 5 meV.", "HSE06 puts the conduction bottom at Γ, so the electrons' masses may differ from these.", "The remaining notes are on the crystal's structure and ground state.", "The ground state's band edges weren't searched for again with spin–orbit coupling, so its gap with that may be too wide."]}, "run_times": {"this_property": ["r²SCAN+rVV10 single point with band energies, 7 runs (40 atoms, 8 k-points): from 13 s (bands at 2 k-points) to 2.8 min (bands at 320 k-points) on 16 vCPUs (AMD EPYC), summing to 9.8 min.", "BoltzTraP2, band interpolation and Boltzmann transport (40 atoms, 12 bands, 426 irreducible k-points): 14 s on 4 vCPUs (AMD EPYC).", "Together these used 2.6 vCPU-hours."]}}